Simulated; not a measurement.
{"formula": "Sr3IrZn2", "space_group": "Pnma", "property": "electric field gradients and quadrupole couplings", "method": {"name": "r²SCAN", "program": "dft", "known_error": "These runs use's own PAW data, which differ from the ground state's."}, "notes": ["The gradients are for atoms at rest. Vzz is the tensor's principal value of largest size. A coupling is the size of eQVzz/h, for the isotope's tabulated quadrupole moment Q (Stone, IAEA, INDC(NDS)-0833, 2021). A site's number counts its element's sites in the structure's order.", "Spin–orbit coupling is left out, which can move the gradients at and beside Ir. In our tests it moved some heavy elements' by next to nothing, and Bi's in Bi₂Se₃ by over half."], "caution": "Some of these results are doubtful; see the notes after them.", "structure": {"cell": {"a": 12.685, "b": 4.38, "c": 12.986}, "sites": [["Sr", "4c", 0.0618, 0.25, 0.1276], ["Sr", "4c", 0.2164, 0.25, 0.7933], ["Sr", "4c", 0.3893, 0.25, 0.0488], ["Ir", "4c", 0.1265, 0.25, 0.3673], ["Zn", "4c", 0.289, 0.25, 0.4792], ["Zn", "4c", 0.4619, 0.25, 0.8164]], "relaxed_in": "r²SCAN", "starting_structure": "a calculated one from the Alexandria database"}, "values": {"sites": {"Sr1": {"Vzz_1e21_V_per_m2": -4.39, "asymmetry": 0.17, "isotope": "87Sr", "quadrupole_coupling_size_MHz": 32.4, "highest_NQR_line_MHz": 5.38}, "Sr2": {"Vzz_1e21_V_per_m2": 4.36, "asymmetry": 0.29, "isotope": "87Sr", "quadrupole_coupling_size_MHz": 32.2, "highest_NQR_line_MHz": 5.33}, "Sr3": {"Vzz_1e21_V_per_m2": 6.18, "asymmetry": 0.8, "isotope": "87Sr", "quadrupole_coupling_size_MHz": 45.5, "highest_NQR_line_MHz": 7.19}, "Ir": {"Vzz_1e21_V_per_m2": 12.0, "asymmetry": 0.23, "Vzz_axis": "at 87° to its shortest bond (to Zn)", "isotope": "191Ir", "quadrupole_coupling_size_MHz": 237, "highest_NQR_line_MHz": 120}, "Zn1": {"Vzz_1e21_V_per_m2": -8.46, "asymmetry": 0.36, "isotope": "67Zn", "quadrupole_coupling_size_MHz": 24.9, "highest_NQR_line_MHz": 7.3}, "Zn2": {"Vzz_1e21_V_per_m2": -7.21, "asymmetry": 0.97, "isotope": "67Zn", "quadrupole_coupling_size_MHz": 21.3, "highest_NQR_line_MHz": 5.65}}}, "ground_state": {"method": "r²SCAN", "program": "dft", "energy_above_hull_meV_per_atom": 0, "magnetic_order": "none"}, "notes_on_the_results": {"notes": ["By Löwdin's projections in the DFT code, Ir's d orbitals hold 8.46 electrons, and dxy + dx²−y² − (dxz + dyz)/2 − dz² is −0.04, with z along the axis of Vzz. These counts move charge from anions to cations, so they compare only between sites with like neighbours, and to about 0.03 electron. A positive imbalance makes Vzz more positive, but uneven p orbitals, which aren't counted, often outweigh it.", "The gradient at Ir is less sure than the known error says.", "At Sr1, Sr2, Sr3, Zn1 and Zn2, a coarser mesh of k-points may change the gradient by up to a quarter, or by 0.04 × 10²¹ V/m² where it is small.", "Where the asymmetry is near 1, Vzz's sign and axis say little."]}, "run_times": {"this_property": ["r²SCAN single point with electric field gradients (24 atoms, 288 k-points): 1.8 min on 16 vCPUs (Intel Xeon).", "r²SCAN single point with electric field gradients on a coarser k-mesh as a check (24 atoms, 126 k-points): 2.2 min on 4 vCPUs (Intel Xeon).", "r²SCAN single point (24 atoms, 126 k-points): 45 s on 16 vCPUs (AMD EPYC).", "Together these used 49 vCPU-minutes."]}}